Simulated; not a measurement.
{"material": "amorphous Zr₀.₈Ba₀.₂O₁.₁N₀.₄₇ on GaN", "family": "amorphous insulators on GaN and silicon carbide", "design": {"channel": "GaN", "host": "Zr", "guest": "Ba", "share": 0.2, "nitrogen": 0.3}, "what": "one periodic stack of amorphous Zr₀.₈Ba₀.₂O₁.₁N₀.₄₇ and GaN(0001), with two interfaces", "formula": "Ba8Ga120Zr33H18N142O50", "method": "Quenched from the melt with the learned potential PET-MAD, and partly relaxed in r²SCAN with the channel's inner planes held. The barriers use this stack's line-up, HSE06 edges for the channel, and dielectric-dependent PBE0 edges for the vibrating glass. The channel is two mirrored halves, whose backs are capped with hydrogen and face each other across a gap.", "check_against_measurements": {"summary": "Barriers for holes were compared with 18 photoemission values from three groups, mostly of simple oxides on GaN. A change of insulator within one group's values was 0.63 eV off, against 1.03 eV for predicting no change, but among the metal oxides alone it was hardly better than predicting no change. Barriers for electrons failed the same check (1.6 eV off, no better than no change), and oxynitrides, the interface's own dipole and the other properties are unchecked.", "properties": {"barrier for holes": {"bar": "missed, with an error in a change of 0.63 eV, where 0.5 was allowed and predicting no change gives 1.03", "least_change_taken_as_resolved": "0.65 eV"}}, "failed": {"barrier for electrons": "an error in a change of 1.63 eV, against a bar of 0.50 and 1.60 for predicting no change"}}, "known_limit": "Against 12 measured cases on GaN and SiC, ten of this method's conduction edges were within about 0.8 eV, as often high as low. MgO's was about 3 eV too low, and that of an oxide of Al and Ti 1.5 eV too high. So a change in the barrier for electrons between insulators was no better than predicting none.", "caveats": ["By our own rule, a cell is partly crystallised if its cations' strongest Bragg peak is over half a perfect crystal's. Glassy ones have 0.15 to 0.4 of it, and some lie between.", "The hybrid's gaps of these glasses can miss those of real films by about 2 eV either way. Silica's is 9.9 eV against a measured 8.9 (Afanas'ev and Stesmans, 2000), and MgO's barriers on GaN are 2.3 eV for holes and 0.1 for electrons, against a measured 1.2 and 2.8 (Supardan and colleagues, 2019)."], "against_photoemission": "This very pair wasn't compared. In the check's ZrO₂ on GaN, the insulator's conduction edge over the channel's valence edge is 0.32 eV below one group's measured value, and the barrier for holes is 0.75 eV above one group's measured value. Nitrogen moves the valence edge, and this design may miss by another amount.", "quench_ps": 13.8, "partly_crystallised": false, "strongest_bragg_peak_of_the_cations": 0.2, "barriers_ev": {"electrons": 1.038, "holes": -0.088}, "r2scan_gap_at_one_k_point_ev": 1.807, "largest_force_left_ev_angstrom": 0.099, "structure_from_learned_potential": {"lattice_angstrom": [[9.567, 5.524, 0.0], [-9.567, 5.524, 0.0], [0.0, 0.0, 47.716]], "sites_fractional": [["Ga", 0.007, 0.5125, 0.5855], ["Ga", 0.1676, 0.8395, 0.5901], ["Ga", 0.9996, 0.0016, 0.5907], ["Ga", 0.161, 0.3355, 0.5894], ["Ga", 0.3385, 0.6733, 0.5874], ["Ga", 0.3316, 0.1696, 0.5901], ["Ga", 0.5032, 0.5014, 0.5805], ["Ga", 0.6676, 0.8404, 0.5868], ["Ga", 0.5047, 0.0073, 0.5882], ["Ga", 0.6908, 0.3399, 0.5903], ["Ga", 0.8343, 0.6686, 0.5905], ["Ga", 0.8373, 0.1693, 0.5841], ["N", 0.1746, 0.6774, 0.5741], ["N", 0.3346, 0.0059, 0.5756], ["N", 0.1663, 0.1711, 0.576], ["N", 0.3339, 0.5009, 0.5752], ["N", 0.5028, 0.8389, 0.5737], ["N", 0.5087, 0.3343, 0.5778], ["N", 0.6692, 0.6715, 0.575], ["N", 0.8374, 0.0009, 0.5735], ["N", 0.6697, 0.1701, 0.5734], ["N", 0.8385, 0.5095, 0.5739], ["N", 1.0, 0.8352, 0.5755], ["N", 0.0019, 0.342, 0.5734], ["Ga", 0.1678, 0.6691, 0.5334], ["Ga", 0.333, 0.9999, 0.5344], ["Ga", 0.1659, 0.1665, 0.5346], ["Ga", 0.3311, 0.4999, 0.5331], ["Ga", 0.5006, 0.8345, 0.5333], ["Ga", 0.5011, 0.3304, 0.5338], ["Ga", 0.67, 0.6697, 0.533], ["Ga", 0.8349, 0.9999, 0.5331], ["Ga", 0.6664, 0.1669, 0.5331], ["Ga", 0.8335, 0.5014, 0.5335], ["Ga", 0.0005, 0.8337, 0.5346], ["Ga", 0.0005, 0.3347, 0.5329], ["N", 0.0, 0.5, 0.5202], ["N", 0.1667, 0.8333, 0.5202], ["N", 0.0, 0.0, 0.5202], ["N", 0.1667, 0.3333, 0.5202], ["N", 0.3333, 0.6667, 0.5202], ["N", 0.3333, 0.1667, 0.5202], ["N", 0.5, 0.5, 0.5202], ["N", 0.6667, 0.8333, 0.5202], ["N", 0.5, 0.0, 0.5202], ["N", 0.6667, 0.3333, 0.5202], ["N", 0.8333, 0.6667, 0.5202], ["N", 0.8333, 0.1667, 0.5202], ["Ga", 0.0, 0.5, 0.4792], ["Ga", 0.1667, 0.8333, 0.4792], ["Ga", 0.0, 0.0, 0.4792], ["Ga", 0.1667, 0.3333, 0.4792], ["Ga", 0.3333, 0.6667, 0.4792], ["Ga", 0.3333, 0.1667, 0.4792], ["Ga", 0.5, 0.5, 0.4792], ["Ga", 0.6667, 0.8333, 0.4792], ["Ga", 0.5, 0.0, 0.4792], ["Ga", 0.6667, 0.3333, 0.4792], ["Ga", 0.8333, 0.6667, 0.4792], ["Ga", 0.8333, 0.1667, 0.4792], ["N", 0.1667, 0.6667, 0.4657], ["N", 0.3333, 1.0, 0.4657], ["N", 0.1667, 0.1667, 0.4657], ["N", 0.3333, 0.5, 0.4657], ["N", 0.5, 0.8333, 0.4657], ["N", 0.5, 0.3333, 0.4657], ["N", 0.6667, 0.6667, 0.4657], ["N", 0.8333, 1.0, 0.4657], ["N", 0.6667, 0.1667, 0.4657], ["N", 0.8333, 0.5, 0.4657], ["N", 0.0, 0.8333, 0.4657], ["N", 1.0, 0.3333, 0.4657], ["Ga", 0.1667, 0.6667, 0.4247], ["Ga", 0.3333, 1.0, 0.4247], ["Ga", 0.1667, 0.1667, 0.4247], ["Ga", 0.3333, 0.5, 0.4247], ["Ga", 0.5, 0.8333, 0.4247], ["Ga", 0.5, 0.3333, 0.4247], ["Ga", 0.6667, 0.6667, 0.4247], ["Ga", 0.8333, 1.0, 0.4247], ["Ga", 0.6667, 0.1667, 0.4247], ["Ga", 0.8333, 0.5, 0.4247], ["Ga", 0.0, 0.8333, 0.4247], ["Ga", 1.0, 0.3333, 0.4247], ["N", 0.0, 0.5, 0.4113], ["N", 0.1667, 0.8333, 0.4113], ["N", 0.0, 0.0, 0.4113], ["N", 0.1667, 0.3333, 0.4113], ["N", 0.3333, 0.6667, 0.4113], ["N", 0.3333, 0.1667, 0.4113], ["N", 0.5, 0.5, 0.4113], ["N", 0.6667, 0.8333, 0.4113], ["N", 0.5, 0.0, 0.4113], ["N", 0.6667, 0.3333, 0.4113], ["N", 0.8333, 0.6667, 0.4113], ["N", 0.8333, 0.1667, 0.4113], ["Ga", 0.0, 0.5, 0.3703], ["Ga", 0.1667, 0.8333, 0.3703], ["Ga", 0.0, 0.0, 0.3703], ["Ga", 0.1667, 0.3333, 0.3703], ["Ga", 0.3333, 0.6667, 0.3703], ["Ga", 0.3333, 0.1667, 0.3703], ["Ga", 0.5, 0.5, 0.3703], ["Ga", 0.6667, 0.8333, 0.3703], ["Ga", 0.5, 0.0, 0.3703], ["Ga", 0.6667, 0.3333, 0.3703], ["Ga", 0.8333, 0.6667, 0.3703], ["Ga", 0.8333, 0.1667, 0.3703], ["N", 0.1667, 0.6667, 0.3569], ["N", 0.3333, 1.0, 0.3569], ["N", 0.1667, 0.1667, 0.3569], ["N", 0.3333, 0.5, 0.3569], ["N", 0.5, 0.8333, 0.3569], ["N", 0.5, 0.3333, 0.3569], ["N", 0.6667, 0.6667, 0.3569], ["N", 0.8333, 1.0, 0.3569], ["N", 0.6667, 0.1667, 0.3569], ["N", 0.8333, 0.5, 0.3569], ["N", 0.0, 0.8333, 0.3569], ["N", 1.0, 0.3333, 0.3569], ["H", 0.3333, 1.0, 0.3355], ["H", 0.1667, 0.1667, 0.3355], ["H", 0.3333, 0.5, 0.3355], ["H", 0.5, 0.8333, 0.3355], ["H", 0.6667, 0.6667, 0.3355], ["H", 0.6667, 0.1667, 0.3355], ["H", 0.8333, 0.5, 0.3355], ["H", 0.0, 0.8333, 0.3355], ["H", 1.0, 0.3333, 0.3355], ["Ga", 0.0007, 0.5, 0.9976], ["Ga", 0.161, 0.8314, 0.9993], ["Ga", 0.995, 0.9972, 0.0001], ["Ga", 0.1648, 0.3321, 0.0016], ["Ga", 0.3294, 0.6665, 0.9998], ["Ga", 0.326, 0.1625, 0.0003], ["Ga", 0.4968, 0.5025, 0.9998], ["Ga", 0.6635, 0.8336, 0.9996], ["Ga", 0.4949, 0.998, 0.001], ["Ga", 0.6633, 0.3312, 0.0098], ["Ga", 0.8308, 0.6711, 0.9997], ["Ga", 0.832, 0.1676, 0.9986], ["N", 0.1621, 0.6645, 0.013], ["N", 0.3306, 0.0001, 0.0139], ["N", 0.1615, 0.1643, 0.0141], ["N", 0.3306, 0.5005, 0.0137], ["N", 0.4972, 0.8325, 0.0136], ["N", 0.4953, 0.3329, 0.0132], ["N", 0.6624, 0.6664, 0.0136], ["N", 0.8294, 0.0006, 0.013], ["N", 0.6639, 0.1638, 0.0141], ["N", 0.8327, 0.5008, 0.0123], ["N", 0.9966, 0.8318, 0.0142], ["N", 0.9972, 0.3339, 0.0132], ["Ga", 0.1664, 0.6666, 0.0539], ["Ga", 0.3327, 0.9997, 0.0544], ["Ga", 0.1653, 0.1658, 0.0547], ["Ga", 0.3329, 0.5005, 0.0545], ["Ga", 0.4997, 0.8325, 0.0544], ["Ga", 0.4965, 0.3334, 0.0554], ["Ga", 0.6664, 0.6672, 0.0543], ["Ga", 0.8331, 0.9998, 0.054], ["Ga", 0.6667, 0.1633, 0.0556], ["Ga", 0.8371, 0.5036, 0.0549], ["Ga", 0.0003, 0.8337, 0.0545], ["Ga", 0.9995, 0.3336, 0.0541], ["N", 0.0, 0.5, 0.0678], ["N", 0.1667, 0.8333, 0.0678], ["N", 0.0, 0.0, 0.0678], ["N", 0.1667, 0.3333, 0.0678], ["N", 0.3333, 0.6667, 0.0678], ["N", 0.3333, 0.1667, 0.0678], ["N", 0.5, 0.5, 0.0678], ["N", 0.6667, 0.8333, 0.0678], ["N", 0.5, 0.0, 0.0678], ["N", 0.6667, 0.3333, 0.0678], ["N", 0.8333, 0.6667, 0.0678], ["N", 0.8333, 0.1667, 0.0678], ["Ga", 0.0, 0.5, 0.1089], ["Ga", 0.1667, 0.8333, 0.1089], ["Ga", 0.0, 0.0, 0.1089], ["Ga", 0.1667, 0.3333, 0.1089], ["Ga", 0.3333, 0.6667, 0.1089], ["Ga", 0.3333, 0.1667, 0.1089], ["Ga", 0.5, 0.5, 0.1089], ["Ga", 0.6667, 0.8333, 0.1089], ["Ga", 0.5, 0.0, 0.1089], ["Ga", 0.6667, 0.3333, 0.1089], ["Ga", 0.8333, 0.6667, 0.1089], ["Ga", 0.8333, 0.1667, 0.1089], ["N", 0.1667, 0.6667, 0.1223], ["N", 0.3333, 1.0, 0.1223], ["N", 0.1667, 0.1667, 0.1223], ["N", 0.3333, 0.5, 0.1223], ["N", 0.5, 0.8333, 0.1223], ["N", 0.5, 0.3333, 0.1223], ["N", 0.6667, 0.6667, 0.1223], ["N", 0.8333, 1.0, 0.1223], ["N", 0.6667, 0.1667, 0.1223], ["N", 0.8333, 0.5, 0.1223], ["N", 0.0, 0.8333, 0.1223], ["N", 1.0, 0.3333, 0.1223], ["Ga", 0.1667, 0.6667, 0.1633], ["Ga", 0.3333, 1.0, 0.1633], ["Ga", 0.1667, 0.1667, 0.1633], ["Ga", 0.3333, 0.5, 0.1633], ["Ga", 0.5, 0.8333, 0.1633], ["Ga", 0.5, 0.3333, 0.1633], ["Ga", 0.6667, 0.6667, 0.1633], ["Ga", 0.8333, 1.0, 0.1633], ["Ga", 0.6667, 0.1667, 0.1633], ["Ga", 0.8333, 0.5, 0.1633], ["Ga", 0.0, 0.8333, 0.1633], ["Ga", 1.0, 0.3333, 0.1633], ["N", 0.0, 0.5, 0.1767], ["N", 0.1667, 0.8333, 0.1767], ["N", 0.0, 0.0, 0.1767], ["N", 0.1667, 0.3333, 0.1767], ["N", 0.3333, 0.6667, 0.1767], ["N", 0.3333, 0.1667, 0.1767], ["N", 0.5, 0.5, 0.1767], ["N", 0.6667, 0.8333, 0.1767], ["N", 0.5, 0.0, 0.1767], ["N", 0.6667, 0.3333, 0.1767], ["N", 0.8333, 0.6667, 0.1767], ["N", 0.8333, 0.1667, 0.1767], ["Ga", 0.0, 0.5, 0.2177], ["Ga", 0.1667, 0.8333, 0.2177], ["Ga", 0.0, 0.0, 0.2177], ["Ga", 0.1667, 0.3333, 0.2177], ["Ga", 0.3333, 0.6667, 0.2177], ["Ga", 0.3333, 0.1667, 0.2177], ["Ga", 0.5, 0.5, 0.2177], ["Ga", 0.6667, 0.8333, 0.2177], ["Ga", 0.5, 0.0, 0.2177], ["Ga", 0.6667, 0.3333, 0.2177], ["Ga", 0.8333, 0.6667, 0.2177], ["Ga", 0.8333, 0.1667, 0.2177], ["N", 0.1667, 0.6667, 0.2311], ["N", 0.3333, 1.0, 0.2311], ["N", 0.1667, 0.1667, 0.2311], ["N", 0.3333, 0.5, 0.2311], ["N", 0.5, 0.8333, 0.2311], ["N", 0.5, 0.3333, 0.2311], ["N", 0.6667, 0.6667, 0.2311], ["N", 0.8333, 1.0, 0.2311], ["N", 0.6667, 0.1667, 0.2311], ["N", 0.8333, 0.5, 0.2311], ["N", 0.0, 0.8333, 0.2311], ["N", 1.0, 0.3333, 0.2311], ["H", 0.3333, 1.0, 0.2525], ["H", 0.1667, 0.1667, 0.2525], ["H", 0.3333, 0.5, 0.2525], ["H", 0.5, 0.8333, 0.2525], ["H", 0.6667, 0.6667, 0.2525], ["H", 0.6667, 0.1667, 0.2525], ["H", 0.8333, 0.5, 0.2525], ["H", 0.0, 0.8333, 0.2525], ["H", 1.0, 0.3333, 0.2525], ["O", 0.5957, 0.3469, 0.8663], ["O", 0.6535, 0.4371, 0.756], ["N", 0.2817, 0.7063, 0.6835], ["Zr", 0.3388, 0.8532, 0.9389], ["O", 0.5716, 0.6632, 0.8552], ["O", 0.2717, 0.7323, 0.8493], ["O", 0.9921, 0.2736, 0.8998], ["Zr", 0.3533, 0.8416, 0.6467], ["N", 0.3189, 0.3067, 0.7531], ["O", 0.4772, 0.4957, 0.9613], ["N", 0.8014, 0.9937, 0.8543], ["N", 0.6552, 0.6852, 0.9085], ["Zr", 0.3631, 0.8971, 0.7096], ["O", 0.8327, 0.676, 0.8496], ["N", 0.1798, 0.8506, 0.9609], ["O", 0.8628, 0.1653, 0.6224], ["O", 0.0304, 0.5419, 0.6248], ["N", 0.5209, 0.0112, 0.6275], ["O", 0.6814, 0.8576, 0.626], ["Zr", 0.7748, 0.0466, 0.7581], ["O", 0.9845, 0.9728, 0.9619], ["Zr", 0.3433, 0.8996, 0.8277], ["Zr", 0.2322, 0.1133, 0.8263], ["O", 0.5373, 0.9354, 0.6795], ["N", 0.8023, 0.9035, 0.7346], ["Zr", 0.4859, 0.0493, 0.7666], ["Ba", 0.3103, 0.5114, 0.8574], ["O", 0.6448, 0.9324, 0.7916], ["O", 0.9639, 0.8089, 0.6802], ["Ba", 0.7477, 0.7576, 0.809], ["Zr", 0.965, 0.1853, 0.6966], ["O", 0.1381, 0.3572, 0.6267], ["Zr", 0.1289, 0.5686, 0.7063], ["O", 0.161, 0.9033, 0.812], ["Zr", 0.1589, 0.9976, 0.9372], ["O", 0.6461, 0.4272, 0.8091], ["Zr", 0.8184, 0.8276, 0.65], ["O", 0.9511, 0.5463, 0.6849], ["Zr", 0.9631, 0.3537, 0.6441], ["O", 0.8105, 0.2147, 0.6729], ["O", 0.3422, 0.6832, 0.9608], ["Zr", 0.574, 0.2392, 0.8317], ["Zr", 0.7718, 0.3996, 0.7817], ["O", 0.7739, 0.282, 0.8189], ["Zr", 0.1225, 0.7754, 0.7712], ["O", 0.9673, 0.5715, 0.7777], ["Zr", 0.4855, 0.6623, 0.9345], ["O", 0.4758, 0.3139, 0.9155], ["O", 0.5575, 0.035, 0.8338], ["Zr", 0.3207, 0.2059, 0.7196], ["O", 0.0984, 0.1075, 0.8529], ["O", 0.8314, 0.5639, 0.9006], ["O", 0.1668, 0.1731, 0.9136], ["Ba", 0.7074, 0.5311, 0.7069], ["O", 0.3179, 0.1715, 0.6297], ["O", 0.443, 0.1581, 0.7963], ["O", 0.305, 0.1693, 0.9622], ["Zr", 0.8241, 0.8187, 0.935], ["Zr", 0.421, 0.7234, 0.7652], ["Ba", 0.0536, 0.7469, 0.8761], ["O", 0.355, 0.6864, 0.6257], ["N", 0.1706, 0.8433, 0.6315], ["Zr", 0.7579, 0.0812, 0.8224], ["N", 0.2973, 0.9712, 0.9107], ["N", 0.8125, 0.9777, 0.6787], ["O", 0.9066, 0.1218, 0.7914], ["O", 0.1642, 0.3321, 0.9624], ["Zr", 0.9763, 0.0893, 0.8874], ["N", 0.4978, 0.8313, 0.9111], ["Zr", 0.6711, 0.03, 0.9336], ["O", 0.7578, 0.3418, 0.6259], ["Zr", 0.9883, 0.667, 0.6497], ["N", 0.8263, 0.1815, 0.9593], ["N", 0.3859, 0.0677, 0.7345], ["N", 0.5298, 0.8998, 0.7375], ["O", 0.9928, 0.9003, 0.9077], ["Zr", 0.3242, 0.3313, 0.935], ["Ba", 0.3463, 0.4964, 0.6601], ["Zr", 0.9793, 0.9125, 0.7179], ["O", 0.6228, 0.1504, 0.9089], ["O", 0.6983, 0.1968, 0.7648], ["Ba", 0.7269, 0.4202, 0.941], ["O", 0.9295, 0.2183, 0.7354], ["Ba", 0.129, 0.3475, 0.773], ["O", 0.4576, 0.3453, 0.693], ["Zr", 0.0052, 0.3252, 0.9408], ["O", 0.6595, 0.8305, 0.9603], ["N", 0.7972, 0.9758, 0.9119], ["Zr", 0.4544, 0.1503, 0.8937], ["Zr", 0.4702, 0.4085, 0.7818], ["O", 0.6271, 0.6878, 0.6836], ["O", 0.3213, 0.9924, 0.677], ["N", 0.9958, 0.9796, 0.6304], ["Zr", 0.6447, 0.837, 0.8815], ["O", 0.3192, 0.3187, 0.815], ["N", 0.3671, 0.0914, 0.8513], ["Zr", 0.7003, 0.0359, 0.6476], ["O", 0.5023, 0.995, 0.962], ["O", 0.0306, 0.8748, 0.7563], ["Ba", 0.5521, 0.2355, 0.6574], ["O", 0.812, 0.6675, 0.9618], ["Zr", 0.6435, 0.8523, 0.7032], ["Zr", 0.6883, 0.5614, 0.8758], ["O", 0.9938, 0.484, 0.9583], ["N", 0.0898, 0.3854, 0.6831], ["O", 0.3369, 0.4946, 0.9123], ["N", 0.3365, 0.8392, 0.7847], ["O", 0.169, 0.765, 0.7296], ["N", 0.1142, 0.1029, 0.7007], ["Zr", 0.167, 0.0176, 0.6527], ["N", 0.821, 0.656, 0.6308], ["O", 0.2487, 0.5809, 0.7439], ["N", 0.4883, 0.6008, 0.7831]]}, "structure_after_r2scan": {"lattice_angstrom": [[9.567, 5.524, 0.0], [-9.567, 5.524, 0.0], [0.0, 0.0, 47.716]], "sites_fractional": [["Ga", 0.0062, 0.5092, 0.5859], ["Ga", 0.1671, 0.8366, 0.5902], ["Ga", 0.9998, 0.9991, 0.5908], ["Ga", 0.1614, 0.3329, 0.5894], ["Ga", 0.3385, 0.6704, 0.5874], ["Ga", 0.3313, 0.1664, 0.5902], ["Ga", 0.5039, 0.5, 0.5808], ["Ga", 0.6678, 0.8384, 0.5867], ["Ga", 0.5042, 0.0044, 0.5882], ["Ga", 0.6891, 0.3367, 0.5904], ["Ga", 0.8355, 0.6669, 0.5904], ["Ga", 0.8369, 0.1672, 0.5844], ["N", 0.174, 0.6742, 0.5742], ["N", 0.334, 0.0034, 0.5754], ["N", 0.1669, 0.169, 0.5759], ["N", 0.3342, 0.4984, 0.575], ["N", 0.5027, 0.8362, 0.5734], ["N", 0.5082, 0.3323, 0.5775], ["N", 0.6697, 0.6697, 0.5748], ["N", 0.8376, 0.9995, 0.5735], ["N", 0.6698, 0.1677, 0.5732], ["N", 0.8383, 0.5065, 0.5739], ["N", 0.0006, 0.8334, 0.5752], ["N", 0.002, 0.3396, 0.5734], ["Ga", 0.1676, 0.6689, 0.5337], ["Ga", 0.3327, 0.9996, 0.5345], ["Ga", 0.1658, 0.1662, 0.5347], ["Ga", 0.3311, 0.4996, 0.5333], ["Ga", 0.5005, 0.8344, 0.5334], ["Ga", 0.5011, 0.3299, 0.5341], ["Ga", 0.6699, 0.6694, 0.5332], ["Ga", 0.8349, 0.9998, 0.5333], ["Ga", 0.6664, 0.1665, 0.5333], ["Ga", 0.8337, 0.5011, 0.5337], ["Ga", 0.0005, 0.8336, 0.5347], ["Ga", 0.0004, 0.3346, 0.5331], ["N", 0.0, 0.5, 0.5202], ["N", 0.1667, 0.8333, 0.5202], ["N", 0.0, 0.0, 0.5202], ["N", 0.1667, 0.3333, 0.5202], ["N", 0.3333, 0.6667, 0.5202], ["N", 0.3333, 0.1667, 0.5202], ["N", 0.5, 0.5, 0.5202], ["N", 0.6667, 0.8333, 0.5202], ["N", 0.5, 0.0, 0.5202], ["N", 0.6667, 0.3333, 0.5202], ["N", 0.8333, 0.6667, 0.5202], ["N", 0.8333, 0.1667, 0.5202], ["Ga", 0.0, 0.5, 0.4792], ["Ga", 0.1667, 0.8333, 0.4792], ["Ga", 0.0, 0.0, 0.4792], ["Ga", 0.1667, 0.3333, 0.4792], ["Ga", 0.3333, 0.6667, 0.4792], ["Ga", 0.3333, 0.1667, 0.4792], ["Ga", 0.5, 0.5, 0.4792], ["Ga", 0.6667, 0.8333, 0.4792], ["Ga", 0.5, 0.0, 0.4792], ["Ga", 0.6667, 0.3333, 0.4792], ["Ga", 0.8333, 0.6667, 0.4792], ["Ga", 0.8333, 0.1667, 0.4792], ["N", 0.1667, 0.6667, 0.4657], ["N", 0.3333, 1.0, 0.4657], ["N", 0.1667, 0.1667, 0.4657], ["N", 0.3333, 0.5, 0.4657], ["N", 0.5, 0.8333, 0.4657], ["N", 0.5, 0.3333, 0.4657], ["N", 0.6667, 0.6667, 0.4657], ["N", 0.8333, 1.0, 0.4657], ["N", 0.6667, 0.1667, 0.4657], ["N", 0.8333, 0.5, 0.4657], ["N", 0.0, 0.8333, 0.4657], ["N", 1.0, 0.3333, 0.4657], ["Ga", 0.1667, 0.6667, 0.4247], ["Ga", 0.3333, 1.0, 0.4247], ["Ga", 0.1667, 0.1667, 0.4247], ["Ga", 0.3333, 0.5, 0.4247], ["Ga", 0.5, 0.8333, 0.4247], ["Ga", 0.5, 0.3333, 0.4247], ["Ga", 0.6667, 0.6667, 0.4247], ["Ga", 0.8333, 1.0, 0.4247], ["Ga", 0.6667, 0.1667, 0.4247], ["Ga", 0.8333, 0.5, 0.4247], ["Ga", 0.0, 0.8333, 0.4247], ["Ga", 1.0, 0.3333, 0.4247], ["N", 0.0, 0.5, 0.4113], ["N", 0.1667, 0.8333, 0.4113], ["N", 0.0, 0.0, 0.4113], ["N", 0.1667, 0.3333, 0.4113], ["N", 0.3333, 0.6667, 0.4113], ["N", 0.3333, 0.1667, 0.4113], ["N", 0.5, 0.5, 0.4113], ["N", 0.6667, 0.8333, 0.4113], ["N", 0.5, 0.0, 0.4113], ["N", 0.6667, 0.3333, 0.4113], ["N", 0.8333, 0.6667, 0.4113], ["N", 0.8333, 0.1667, 0.4113], ["Ga", 0.0, 0.5, 0.3703], ["Ga", 0.1667, 0.8333, 0.3703], ["Ga", 0.0, 0.0, 0.3703], ["Ga", 0.1667, 0.3333, 0.3703], ["Ga", 0.3333, 0.6667, 0.3703], ["Ga", 0.3333, 0.1667, 0.3703], ["Ga", 0.5, 0.5, 0.3703], ["Ga", 0.6667, 0.8333, 0.3703], ["Ga", 0.5, 0.0, 0.3703], ["Ga", 0.6667, 0.3333, 0.3703], ["Ga", 0.8333, 0.6667, 0.3703], ["Ga", 0.8333, 0.1667, 0.3703], ["N", 0.1667, 0.6667, 0.3569], ["N", 0.3333, 1.0, 0.3569], ["N", 0.1667, 0.1667, 0.3569], ["N", 0.3333, 0.5, 0.3569], ["N", 0.5, 0.8333, 0.3569], ["N", 0.5, 0.3333, 0.3569], ["N", 0.6667, 0.6667, 0.3569], ["N", 0.8333, 1.0, 0.3569], ["N", 0.6667, 0.1667, 0.3569], ["N", 0.8333, 0.5, 0.3569], ["N", 0.0, 0.8333, 0.3569], ["N", 1.0, 0.3333, 0.3569], ["H", 0.3333, 1.0, 0.3355], ["H", 0.1667, 0.1667, 0.3355], ["H", 0.3333, 0.5, 0.3355], ["H", 0.5, 0.8333, 0.3355], ["H", 0.6667, 0.6667, 0.3355], ["H", 0.6667, 0.1667, 0.3355], ["H", 0.8333, 0.5, 0.3355], ["H", 0.0, 0.8333, 0.3355], ["H", 1.0, 0.3333, 0.3355], ["Ga", 0.0023, 0.4983, 0.9973], ["Ga", 0.1617, 0.8296, 0.9986], ["Ga", 0.995, 0.9948, 0.9996], ["Ga", 0.1658, 0.3309, 0.0017], ["Ga", 0.3303, 0.6653, 0.9995], ["Ga", 0.3259, 0.1603, 0.0003], ["Ga", 0.4976, 0.5014, 0.9996], ["Ga", 0.6641, 0.8318, 0.9991], ["Ga", 0.4958, 0.9965, 0.0008], ["Ga", 0.6641, 0.3302, 0.0091], ["Ga", 0.8312, 0.6692, 0.9993], ["Ga", 0.8332, 0.1661, 0.9985], ["N", 0.1631, 0.6631, 0.0129], ["N", 0.3314, 0.9984, 0.0138], ["N", 0.1615, 0.1623, 0.0141], ["N", 0.3317, 0.4998, 0.0137], ["N", 0.4983, 0.8314, 0.0136], ["N", 0.4957, 0.3315, 0.0131], ["N", 0.6633, 0.6653, 0.0135], ["N", 0.8298, 0.9986, 0.013], ["N", 0.6645, 0.1629, 0.014], ["N", 0.834, 0.4995, 0.0123], ["N", 0.9972, 0.8301, 0.014], ["N", 0.9983, 0.3325, 0.0134], ["Ga", 0.1664, 0.6665, 0.0536], ["Ga", 0.3325, 0.9992, 0.0542], ["Ga", 0.165, 0.1656, 0.0545], ["Ga", 0.3329, 0.5007, 0.0543], ["Ga", 0.4999, 0.8324, 0.0542], ["Ga", 0.4967, 0.3333, 0.0551], ["Ga", 0.6665, 0.6672, 0.0541], ["Ga", 0.8331, 0.9996, 0.0538], ["Ga", 0.6667, 0.1633, 0.0553], ["Ga", 0.8371, 0.5034, 0.0545], ["Ga", 0.0004, 0.8336, 0.0542], ["Ga", 0.9997, 0.3336, 0.054], ["N", 0.0, 0.5, 0.0678], ["N", 0.1667, 0.8333, 0.0678], ["N", 0.0, 0.0, 0.0678], ["N", 0.1667, 0.3333, 0.0678], ["N", 0.3333, 0.6667, 0.0678], ["N", 0.3333, 0.1667, 0.0678], ["N", 0.5, 0.5, 0.0678], ["N", 0.6667, 0.8333, 0.0678], ["N", 0.5, 0.0, 0.0678], ["N", 0.6667, 0.3333, 0.0678], ["N", 0.8333, 0.6667, 0.0678], ["N", 0.8333, 0.1667, 0.0678], ["Ga", 0.0, 0.5, 0.1089], ["Ga", 0.1667, 0.8333, 0.1089], ["Ga", 0.0, 0.0, 0.1089], ["Ga", 0.1667, 0.3333, 0.1089], ["Ga", 0.3333, 0.6667, 0.1089], ["Ga", 0.3333, 0.1667, 0.1089], ["Ga", 0.5, 0.5, 0.1089], ["Ga", 0.6667, 0.8333, 0.1089], ["Ga", 0.5, 0.0, 0.1089], ["Ga", 0.6667, 0.3333, 0.1089], ["Ga", 0.8333, 0.6667, 0.1089], ["Ga", 0.8333, 0.1667, 0.1089], ["N", 0.1667, 0.6667, 0.1223], ["N", 0.3333, 1.0, 0.1223], ["N", 0.1667, 0.1667, 0.1223], ["N", 0.3333, 0.5, 0.1223], ["N", 0.5, 0.8333, 0.1223], ["N", 0.5, 0.3333, 0.1223], ["N", 0.6667, 0.6667, 0.1223], ["N", 0.8333, 1.0, 0.1223], ["N", 0.6667, 0.1667, 0.1223], ["N", 0.8333, 0.5, 0.1223], ["N", 0.0, 0.8333, 0.1223], ["N", 1.0, 0.3333, 0.1223], ["Ga", 0.1667, 0.6667, 0.1633], ["Ga", 0.3333, 1.0, 0.1633], ["Ga", 0.1667, 0.1667, 0.1633], ["Ga", 0.3333, 0.5, 0.1633], ["Ga", 0.5, 0.8333, 0.1633], ["Ga", 0.5, 0.3333, 0.1633], ["Ga", 0.6667, 0.6667, 0.1633], ["Ga", 0.8333, 1.0, 0.1633], ["Ga", 0.6667, 0.1667, 0.1633], ["Ga", 0.8333, 0.5, 0.1633], ["Ga", 0.0, 0.8333, 0.1633], ["Ga", 1.0, 0.3333, 0.1633], ["N", 0.0, 0.5, 0.1767], ["N", 0.1667, 0.8333, 0.1767], ["N", 0.0, 0.0, 0.1767], ["N", 0.1667, 0.3333, 0.1767], ["N", 0.3333, 0.6667, 0.1767], ["N", 0.3333, 0.1667, 0.1767], ["N", 0.5, 0.5, 0.1767], ["N", 0.6667, 0.8333, 0.1767], ["N", 0.5, 0.0, 0.1767], ["N", 0.6667, 0.3333, 0.1767], ["N", 0.8333, 0.6667, 0.1767], ["N", 0.8333, 0.1667, 0.1767], ["Ga", 0.0, 0.5, 0.2177], ["Ga", 0.1667, 0.8333, 0.2177], ["Ga", 0.0, 0.0, 0.2177], ["Ga", 0.1667, 0.3333, 0.2177], ["Ga", 0.3333, 0.6667, 0.2177], ["Ga", 0.3333, 0.1667, 0.2177], ["Ga", 0.5, 0.5, 0.2177], ["Ga", 0.6667, 0.8333, 0.2177], ["Ga", 0.5, 0.0, 0.2177], ["Ga", 0.6667, 0.3333, 0.2177], ["Ga", 0.8333, 0.6667, 0.2177], ["Ga", 0.8333, 0.1667, 0.2177], ["N", 0.1667, 0.6667, 0.2311], ["N", 0.3333, 1.0, 0.2311], ["N", 0.1667, 0.1667, 0.2311], ["N", 0.3333, 0.5, 0.2311], ["N", 0.5, 0.8333, 0.2311], ["N", 0.5, 0.3333, 0.2311], ["N", 0.6667, 0.6667, 0.2311], ["N", 0.8333, 1.0, 0.2311], ["N", 0.6667, 0.1667, 0.2311], ["N", 0.8333, 0.5, 0.2311], ["N", 0.0, 0.8333, 0.2311], ["N", 1.0, 0.3333, 0.2311], ["H", 0.3333, 1.0, 0.2525], ["H", 0.1667, 0.1667, 0.2525], ["H", 0.3333, 0.5, 0.2525], ["H", 0.5, 0.8333, 0.2525], ["H", 0.6667, 0.6667, 0.2525], ["H", 0.6667, 0.1667, 0.2525], ["H", 0.8333, 0.5, 0.2525], ["H", 0.0, 0.8333, 0.2525], ["H", 1.0, 0.3333, 0.2525], ["O", 0.5967, 0.3452, 0.8666], ["O", 0.6525, 0.4299, 0.7561], ["N", 0.2731, 0.6991, 0.6826], ["Zr", 0.3405, 0.8525, 0.9387], ["O", 0.5733, 0.659, 0.8547], ["O", 0.2744, 0.7266, 0.8484], ["O", 0.9896, 0.2706, 0.8997], ["Zr", 0.3514, 0.835, 0.6465], ["N", 0.3179, 0.299, 0.7527], ["O", 0.4774, 0.4932, 0.9613], ["N", 0.8036, 0.9899, 0.8544], ["N", 0.6511, 0.6808, 0.9081], ["Zr", 0.3608, 0.8898, 0.7094], ["O", 0.8337, 0.6723, 0.8484], ["N", 0.177, 0.8444, 0.9602], ["O", 0.8613, 0.1618, 0.6224], ["O", 0.0258, 0.5348, 0.625], ["N", 0.5192, 0.0056, 0.6271], ["O", 0.6837, 0.8548, 0.6256], ["Zr", 0.782, 0.0462, 0.7585], ["O", 0.9819, 0.9672, 0.9617], ["Zr", 0.3479, 0.896, 0.8274], ["Zr", 0.2329, 0.1068, 0.8264], ["O", 0.534, 0.9262, 0.679], ["N", 0.809, 0.9068, 0.7334], ["Zr", 0.4894, 0.0455, 0.7661], ["Ba", 0.312, 0.5052, 0.8563], ["O", 0.6465, 0.9293, 0.7912], ["O", 0.9687, 0.8089, 0.6791], ["Ba", 0.744, 0.7496, 0.8084], ["Zr", 0.9644, 0.1793, 0.697], ["O", 0.1385, 0.3534, 0.6266], ["Zr", 0.125, 0.5618, 0.7064], ["O", 0.1638, 0.8979, 0.8119], ["Zr", 0.1568, 0.9936, 0.9371], ["O", 0.6449, 0.4201, 0.8091], ["Zr", 0.8188, 0.8247, 0.6499], ["O", 0.9473, 0.5404, 0.6852], ["Zr", 0.964, 0.3486, 0.6446], ["O", 0.8088, 0.211, 0.673], ["O", 0.3425, 0.6816, 0.9609], ["Zr", 0.5762, 0.2358, 0.8321], ["Zr", 0.7737, 0.395, 0.7819], ["O", 0.7766, 0.2789, 0.8188], ["Zr", 0.1232, 0.7722, 0.7713], ["O", 0.966, 0.5693, 0.7773], ["Zr", 0.4831, 0.6569, 0.9342], ["O", 0.4771, 0.3084, 0.9161], ["O", 0.561, 0.0303, 0.8346], ["Zr", 0.3218, 0.1996, 0.7194], ["O", 0.1017, 0.1022, 0.8537], ["O", 0.8363, 0.5756, 0.9007], ["O", 0.1631, 0.172, 0.9148], ["Ba", 0.7035, 0.5248, 0.7076], ["O", 0.318, 0.1663, 0.6294], ["O", 0.4456, 0.1499, 0.7966], ["O", 0.3045, 0.164, 0.9623], ["Zr", 0.8225, 0.8101, 0.9341], ["Zr", 0.4211, 0.7186, 0.7649], ["Ba", 0.0575, 0.7515, 0.8741], ["O", 0.3558, 0.6813, 0.6254], ["N", 0.1695, 0.8372, 0.631], ["Zr", 0.7593, 0.0769, 0.8225], ["N", 0.2972, 0.97, 0.9108], ["N", 0.8119, 0.9756, 0.6777], ["O", 0.9112, 0.1185, 0.7916], ["O", 0.1661, 0.3288, 0.9629], ["Zr", 0.975, 0.0854, 0.8874], ["N", 0.4956, 0.8273, 0.9112], ["Zr", 0.6744, 0.0267, 0.9337], ["O", 0.7513, 0.3349, 0.6259], ["Zr", 0.9884, 0.6631, 0.6503], ["N", 0.8289, 0.177, 0.9594], ["N", 0.3887, 0.062, 0.7337], ["N", 0.5291, 0.8927, 0.7368], ["O", 0.9932, 0.8993, 0.9074], ["Zr", 0.3261, 0.3273, 0.9352], ["Ba", 0.3459, 0.4888, 0.6609], ["Zr", 0.9832, 0.9069, 0.718], ["O", 0.6264, 0.1475, 0.9092], ["O", 0.7016, 0.1926, 0.7643], ["Ba", 0.7342, 0.4192, 0.9395], ["O", 0.9333, 0.2181, 0.7356], ["Ba", 0.1347, 0.3465, 0.7737], ["O", 0.4555, 0.342, 0.6925], ["Zr", 0.0082, 0.3194, 0.9407], ["O", 0.6606, 0.8269, 0.96], ["N", 0.7947, 0.9692, 0.9114], ["Zr", 0.4574, 0.1466, 0.8939], ["Zr", 0.4704, 0.402, 0.7815], ["O", 0.6305, 0.6856, 0.6833], ["O", 0.3192, 0.985, 0.6764], ["N", 0.9976, 0.978, 0.6301], ["Zr", 0.6426, 0.8337, 0.8812], ["O", 0.3211, 0.3117, 0.8149], ["N", 0.3697, 0.0871, 0.8514], ["Zr", 0.6986, 0.0326, 0.6477], ["O", 0.5039, 0.9936, 0.962], ["O", 0.0316, 0.8731, 0.7566], ["Ba", 0.5515, 0.2284, 0.6586], ["O", 0.8112, 0.6619, 0.9616], ["Zr", 0.6464, 0.8498, 0.7031], ["Zr", 0.6903, 0.5616, 0.8749], ["O", 0.9953, 0.4779, 0.9585], ["N", 0.0881, 0.3792, 0.683], ["O", 0.335, 0.4887, 0.9124], ["N", 0.3392, 0.8354, 0.7844], ["O", 0.1645, 0.7609, 0.7291], ["N", 0.1158, 0.0956, 0.6997], ["Zr", 0.1665, 0.0144, 0.6529], ["N", 0.8236, 0.6549, 0.6303], ["O", 0.2476, 0.5788, 0.7437], ["N", 0.485, 0.5924, 0.7827]]}, "definitions": "The barrier for holes is the channel's valence edge less the insulator's, and that for electrons is the insulator's conduction edge less the channel's. By our own rule, the glass's valence edge passes over one filled level for every 20 anions, which in oxides usually puts it 0.2 to 0.7 eV under the highest, and with nitrogen can put it further. Its conduction edge passes over up to as many empty levels that are spread over fewer than ten atoms.", "run_times": ["r²SCAN and HSE06 on the channel's crystal (4 atoms): 11 s on 16 vCPUs (Intel Xeon).", "melt, quench and vibrations of the glass with PET-MAD, 6 runs (100 atoms): 878 to 2,036 s each on 4 vCPUs (AMD EPYC, Intel Xeon).", "r²SCAN relaxation of the glass in the DFT code, 6 runs (100 atoms): 251 to 513 s each on 16 vCPUs (AMD EPYC, Intel Xeon).", "levels of the glass in the DFT code, once with HSE06 and twice with dielectric-dependent PBE0, 6 runs (100 atoms): 338 to 525 s each on 16 vCPUs (AMD EPYC, Intel Xeon).", "melt and quench of the insulator on the channel with PET-MAD, 10 runs (281 atoms): 863 to 5,090 s each on 16 vCPUs (AMD EPYC, Intel Xeon).", "r²SCAN relaxation of the stack in the DFT code, 10 runs (371 atoms): 368 to 1,240 s each on 16 vCPUs (AMD EPYC, Intel Xeon)."]}